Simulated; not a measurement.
{"material": "amorphous P₁O₂.₁₄N₀.₂₄ on GaN", "family": "amorphous insulators on GaN and silicon carbide", "design": {"channel": "GaN", "host": "P", "guest": "P", "share": 0.3, "nitrogen": 0.1}, "what": "one cell of amorphous P₁O₂.₁₄N₀.₂₄", "formula": "N8O73P34", "method": "Quenched from the melt with the learned potential PET-MAD, which also gave the vibrations, and relaxed with its cell in r²SCAN (our DFT code). The gap with vibrations is from one snapshot, so its difference from the gap at rest is noisy. A gap is at Γ. It passes over one filled level for every 20 anions, and up to as many empty ones that are spread over fewer than ten atoms. The optical permittivity is from r²SCAN in VASP.", "check_against_measurements": {"summary": "Barriers for holes were compared with 18 photoemission values from three groups, mostly of simple oxides on GaN. A change of insulator within one group's values was 0.63 eV off, against 1.03 eV for predicting no change, but among the metal oxides alone it was hardly better than predicting no change. Barriers for electrons failed the same check (1.6 eV off, no better than no change), and oxynitrides, the interface's own dipole and the other properties are unchecked.", "properties": {"barrier for holes": {"bar": "missed, with an error in a change of 0.63 eV, where 0.5 was allowed and predicting no change gives 1.03", "least_change_taken_as_resolved": "0.65 eV"}}, "failed": {"barrier for electrons": "an error in a change of 1.63 eV, against a bar of 0.50 and 1.60 for predicting no change"}}, "known_limit": "Against 12 measured cases on GaN and SiC, ten of this method's conduction edges were within about 0.8 eV, as often high as low. MgO's was about 3 eV too low, and that of an oxide of Al and Ti 1.5 eV too high. So a change in the barrier for electrons between insulators was no better than predicting none.", "caveats": ["By our own rule, a cell is partly crystallised if its cations' strongest Bragg peak is over half a perfect crystal's. Glassy ones have 0.15 to 0.4 of it, and some lie between.", "The hybrid's gaps of these glasses can miss those of real films by about 2 eV either way. Silica's is 9.9 eV against a measured 8.9 (Afanas'ev and Stesmans, 2000), and MgO's barriers on GaN are 2.3 eV for holes and 0.1 for electrons, against a measured 1.2 and 2.8 (Supardan and colleagues, 2019)."], "quench_ps": 13.8, "partly_crystallised": false, "density_g_cm3": 1.948, "optical_permittivity_zz": 2.088, "gap_ev": {"r2scan": 4.479, "hse06": 5.592, "dielectric_dependent_pbe0": 8.833, "dielectric_dependent_pbe0_with_vibrations": 8.527}, "cations": {"P": {"anions_around": 4.029, "median_bond_angstrom": 1.584}}, "largest_force_left_ev_angstrom": 0.053, "structure_from_learned_potential": {"lattice_angstrom": [[13.148, 0.0, 0.0], [0.0, 13.148, 0.0], [0.0, 0.0, 13.148]], "sites_fractional": [["O", 0.0027, 0.2284, 0.5583], ["O", 0.2665, 0.3726, 0.2574], ["O", 0.6034, 0.4292, 0.6467], ["O", 0.8313, 0.6342, 0.0926], ["P", 0.677, 0.0795, 0.4053], ["O", 0.6332, 0.0485, 0.0762], ["O", 0.0485, 0.6337, 0.5599], ["P", 0.6477, 0.4439, 0.9442], ["P", 0.6206, 0.006, 0.788], ["P", 0.0142, 0.1753, 0.4463], ["N", 0.1336, 0.8505, 0.0949], ["P", 0.2996, 0.4114, 0.1599], ["P", 0.5562, 0.4895, 0.5504], ["O", 0.7486, 0.1756, 0.9988], ["P", 0.9746, 0.7468, 0.3246], ["O", 0.8773, 0.7653, 0.5994], ["P", 0.9622, 0.3877, 0.9533], ["O", 0.8278, 0.3285, 0.5581], ["P", 0.6753, 0.9183, 0.3242], ["P", 0.9169, 0.8337, 0.5216], ["O", 0.9152, 0.9801, 0.9122], ["O", 0.89, 0.1723, 0.4424], ["O", 0.7372, 0.4111, 0.379], ["O", 0.8369, 0.1454, 0.623], ["P", 0.82, 0.6248, 0.2193], ["P", 0.0028, 0.1055, 0.1315], ["O", 0.5424, 0.449, 0.9849], ["O", 0.9305, 0.6564, 0.2533], ["O", 0.0946, 0.467, 0.6516], ["N", 0.6555, 0.0259, 0.9066], ["O", 0.2999, 0.7856, 0.1902], ["P", 0.1058, 0.7206, 0.4916], ["O", 0.0357, 0.2666, 0.3693], ["O", 0.3865, 0.5758, 0.0132], ["O", 0.1925, 0.3084, 0.8814], ["O", 0.8966, 0.063, 0.089], ["O", 0.6636, 0.9088, 0.214], ["P", 0.7897, 0.2636, 0.9257], ["N", 0.2668, 0.649, 0.8964], ["O", 0.1537, 0.6415, 0.7195], ["O", 0.558, 0.4042, 0.4608], ["O", 0.3867, 0.8085, 0.8287], ["O", 0.9599, 0.1743, 0.2235], ["O", 0.5475, 0.5854, 0.1172], ["P", 0.5442, 0.197, 0.6909], ["O", 0.8202, 0.5039, 0.2313], ["O", 0.7218, 0.0362, 0.7204], ["O", 0.8958, 0.7727, 0.4055], ["N", 0.9669, 0.4504, 0.8521], ["N", 0.4181, 0.4223, 0.1355], ["O", 0.5571, 0.1998, 0.9659], ["O", 0.041, 0.3563, 0.1976], ["P", 0.0704, 0.5737, 0.6582], ["O", 0.7746, 0.9252, 0.0345], ["O", 0.8937, 0.4693, 0.0312], ["O", 0.5811, 0.9074, 0.7628], ["O", 0.2028, 0.6705, 0.0658], ["O", 0.8717, 0.613, 0.904], ["O", 0.5948, 0.8561, 0.0076], ["O", 0.2116, 0.4885, 0.9517], ["P", 0.6342, 0.4736, 0.3932], ["P", 0.5502, 0.4098, 0.7526], ["O", 0.6542, 0.1933, 0.637], ["P", 0.9755, 0.5687, 0.8431], ["O", 0.6441, 0.4469, 0.8259], ["O", 0.9194, 0.4829, 0.3975], ["O", 0.6522, 0.543, 0.4948], ["O", 0.7599, 0.0179, 0.3469], ["O", 0.0657, 0.3824, 0.0086], ["N", 0.0618, 0.6345, 0.8928], ["O", 0.2147, 0.7188, 0.5009], ["O", 0.0455, 0.8188, 0.5161], ["O", 0.2454, 0.3401, 0.0679], ["P", 0.3016, 0.7745, 0.8886], ["P", 0.4704, 0.5141, 0.0842], ["P", 0.7278, 0.1012, 0.6232], ["P", 0.6375, 0.1269, 0.9837], ["O", 0.9452, 0.8818, 0.0815], ["O", 0.4668, 0.5481, 0.5737], ["P", 0.185, 0.3699, 0.9718], ["P", 0.2347, 0.7861, 0.1015], ["O", 0.6721, 0.1899, 0.4063], ["P", 0.9852, 0.2872, 0.2615], ["O", 0.5884, 0.0075, 0.3745], ["P", 0.8806, 0.2328, 0.5489], ["O", 0.25, 0.5182, 0.1263], ["O", 0.549, 0.1028, 0.7655], ["O", 0.4591, 0.2038, 0.6225], ["P", 0.8867, 0.9646, 0.0172], ["O", 0.8713, 0.3273, 0.2859], ["O", 0.6991, 0.0419, 0.5296], ["P", 0.1594, 0.6729, 0.8359], ["O", 0.9674, 0.5964, 0.7268], ["N", 0.0107, 0.8357, 0.2592], ["O", 0.7142, 0.3549, 0.9781], ["O", 0.4537, 0.4551, 0.7776], ["O", 0.5591, 0.2903, 0.7659], ["O", 0.7355, 0.6833, 0.2552], ["O", 0.6888, 0.8389, 0.4004], ["P", 0.83, 0.562, 0.0017], ["O", 0.8995, 0.9426, 0.5084], ["O", 0.0469, 0.0073, 0.1852], ["O", 0.7156, 0.5397, 0.9768], ["P", 0.8444, 0.4361, 0.3322], ["P", 0.6581, 0.9449, 0.0121], ["P", 0.2653, 0.5779, 0.0169], ["O", 0.0697, 0.157, 0.0614], ["O", 0.5971, 0.5183, 0.3006], ["O", 0.7612, 0.248, 0.8197], ["O", 0.0778, 0.0872, 0.4341], ["O", 0.0638, 0.6882, 0.3799], ["N", 0.9008, 0.2875, 0.9615], ["O", 0.2958, 0.8203, 0.9982], ["O", 0.1863, 0.7906, 0.8337], ["P", 0.0424, 0.8866, 0.1579]]}, "structure_after_r2scan": {"lattice_angstrom": [[12.591, -0.625, -0.492], [-0.625, 12.267, -0.573], [-0.492, -0.573, 12.958]], "sites_fractional": [["O", 0.0121, 0.2567, 0.5905], ["O", 0.3118, 0.361, 0.2574], ["O", 0.5708, 0.41, 0.6013], ["O", 0.8196, 0.6534, 0.1002], ["P", 0.6762, 0.0386, 0.3658], ["O", 0.6268, 0.9948, 0.0471], ["O", 0.0574, 0.6782, 0.5885], ["P", 0.6327, 0.4364, 0.9085], ["P", 0.5933, 0.9644, 0.7369], ["P", 0.0374, 0.2124, 0.4738], ["N", 0.1642, 0.865, 0.1378], ["P", 0.324, 0.4041, 0.1582], ["P", 0.5069, 0.3859, 0.4864], ["O", 0.7247, 0.1493, 0.9756], ["P", 0.9931, 0.7901, 0.3486], ["O", 0.8719, 0.798, 0.612], ["P", 0.9467, 0.3979, 0.954], ["O", 0.8343, 0.3529, 0.5625], ["P", 0.5944, 0.8669, 0.2906], ["P", 0.9208, 0.8736, 0.5448], ["O", 0.8591, 0.9552, 0.9561], ["O", 0.908, 0.1929, 0.4457], ["O", 0.7429, 0.4335, 0.3916], ["O", 0.8259, 0.1591, 0.6136], ["P", 0.8217, 0.6482, 0.227], ["P", 0.0208, 0.1369, 0.151], ["O", 0.5264, 0.4575, 0.9474], ["O", 0.9425, 0.694, 0.2604], ["O", 0.0757, 0.4833, 0.6374], ["N", 0.6356, 0.982, 0.8522], ["O", 0.3549, 0.8582, 0.2385], ["P", 0.1202, 0.7751, 0.5335], ["O", 0.0638, 0.3217, 0.4153], ["O", 0.4274, 0.5978, 0.0436], ["O", 0.1579, 0.319, 0.8776], ["O", 0.9044, 0.0711, 0.1348], ["O", 0.5905, 0.8598, 0.1684], ["P", 0.762, 0.2415, 0.9075], ["N", 0.2972, 0.6777, 0.935], ["O", 0.1744, 0.6518, 0.7477], ["O", 0.5807, 0.3001, 0.4295], ["O", 0.4347, 0.8516, 0.8845], ["O", 0.0036, 0.2158, 0.2504], ["O", 0.6075, 0.5495, 0.119], ["P", 0.5087, 0.1548, 0.6394], ["O", 0.8199, 0.5214, 0.2402], ["O", 0.7044, 0.0134, 0.6775], ["O", 0.9054, 0.8082, 0.4212], ["N", 0.9559, 0.464, 0.8559], ["N", 0.4328, 0.4021, 0.1048], ["O", 0.5214, 0.1265, 0.9496], ["O", 0.0781, 0.4227, 0.2496], ["P", 0.0714, 0.5972, 0.6714], ["O", 0.7783, 0.9058, 0.1245], ["O", 0.8843, 0.4841, 0.034], ["O", 0.5506, 0.863, 0.6773], ["O", 0.261, 0.6964, 0.117], ["O", 0.8844, 0.6449, 0.9202], ["O", 0.6443, 0.7851, 0.9939], ["O", 0.2262, 0.5048, 0.973], ["P", 0.6228, 0.3877, 0.3514], ["P", 0.5157, 0.3919, 0.7059], ["O", 0.6308, 0.1783, 0.6055], ["P", 0.9814, 0.5914, 0.8585], ["O", 0.6223, 0.4285, 0.7886], ["O", 0.9231, 0.547, 0.4204], ["O", 0.5563, 0.476, 0.4145], ["O", 0.7177, 0.9246, 0.3264], ["O", 0.056, 0.4052, 0.0212], ["N", 0.0826, 0.659, 0.9188], ["O", 0.2341, 0.7884, 0.5582], ["O", 0.0546, 0.8736, 0.5576], ["O", 0.2322, 0.3377, 0.0708], ["P", 0.341, 0.8134, 0.9333], ["P", 0.5024, 0.5013, 0.0731], ["P", 0.7141, 0.0942, 0.5981], ["P", 0.6127, 0.0631, 0.9453], ["O", 0.9708, 0.8887, 0.1052], ["O", 0.3935, 0.3643, 0.4908], ["P", 0.171, 0.3808, 0.9783], ["P", 0.2802, 0.8285, 0.1477], ["O", 0.7168, 0.1431, 0.3336], ["P", 0.0202, 0.3394, 0.3009], ["O", 0.5564, 0.9874, 0.329], ["P", 0.8863, 0.2535, 0.5564], ["O", 0.2907, 0.5263, 0.151], ["O", 0.5178, 0.0655, 0.7145], ["O", 0.4314, 0.1402, 0.5506], ["P", 0.8763, 0.955, 0.0672], ["O", 0.8955, 0.3595, 0.3095], ["O", 0.6888, 0.0321, 0.489], ["P", 0.1864, 0.6952, 0.8671], ["O", 0.9728, 0.622, 0.7429], ["N", 0.0382, 0.8908, 0.2975], ["O", 0.6843, 0.3427, 0.9525], ["O", 0.4264, 0.4505, 0.7308], ["O", 0.5043, 0.2642, 0.7153], ["O", 0.7408, 0.7088, 0.2691], ["O", 0.5497, 0.7723, 0.3357], ["P", 0.8257, 0.5799, 1.0], ["O", 0.9005, 0.9872, 0.5332], ["O", 0.0912, 0.0497, 0.1961], ["O", 0.7149, 0.5435, 0.9408], ["P", 0.8523, 0.4711, 0.3492], ["P", 0.6569, 0.8787, 0.071], ["P", 0.3014, 0.5972, 0.0498], ["O", 0.0594, 0.1865, 0.0627], ["O", 0.6081, 0.3585, 0.2412], ["O", 0.7316, 0.223, 0.7963], ["O", 0.1069, 0.1282, 0.4561], ["O", 0.0824, 0.736, 0.4121], ["N", 0.8798, 0.2865, 0.9512], ["O", 0.3358, 0.8682, 0.0459], ["O", 0.2244, 0.8229, 0.8677], ["P", 0.0741, 0.9176, 0.1891]]}, "run_times": ["r²SCAN and HSE06 on the channel's crystal in our DFT code (4 atoms): 11 s on 16 vCPUs (Intel Xeon).", "melt, quench and vibrations of the glass with PET-MAD, 6 runs (115 atoms): 1,892 to 2,780 s each on 4 vCPUs (AMD EPYC).", "r²SCAN relaxation of the glass in our DFT code, 4 runs (115 atoms): 360 to 850 s each on 16 vCPUs (AMD EPYC, Intel Xeon).", "levels of the glass in our DFT code, once with HSE06 and twice with dielectric-dependent PBE0, 4 runs (115 atoms): 270 to 405 s each on 16 vCPUs (AMD EPYC).", "r²SCAN relaxation of the glass in our DFT code, with no result, 2 runs: 661 to 1,967 s each on 16 vCPUs (AMD EPYC).", "melt and quench of the insulator on the channel with PET-MAD, 10 runs (295 atoms): 1,335 to 2,876 s each on 16 vCPUs (AMD EPYC, Intel Xeon).", "r²SCAN relaxation of the stack in our DFT code, 10 runs (385 atoms): 845 to 1,955 s each on 16 vCPUs (Intel Xeon)."]}